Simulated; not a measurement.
{"formula": "AgSb2", "space_group": "P2_1/c", "property": "relaxed structure and formation energy", "method": {"name": "r²SCAN+rVV10", "program": "dft"}, "notes": ["A learned potential took the relaxation's first steps, and DFT finished it. No distortion of lower symmetry was looked for, except any that an order of spins or orbitals brings, so the crystal may be unstable against one.", "The values with spin–orbit coupling rest on a further run, with no atom moved. All the others leave it out.", "The hull is built from a list of measured and predicted phases of these elements, in the same method. Most of those were relaxed by a learned potential and then loosely by DFT, which in a few left the potential's cell as it was.", "In our tests the cohesive energies of 22 transition metals missed by 0.4 eV per atom on average, and a compound carries its elements' errors in proportion.", "A label such as Sb1 counts that element's sites, in the structure's order.", "The formation energy is relative to fcc Ag and rhombohedral Sb.", "Without spin–orbit coupling, a narrow gap in r²SCAN+rVV10 of a compound of Sb, Te, Hg or Tl can be too wide as well as too narrow."], "caution": "Some of these results are doubtful; see the notes after them.", "structure": {"cell": {"a": 6.897, "b": 5.956, "c": 9.234, "beta": 112.36}, "sites": [["Ag", "4e", 0.1472, -0.0005, 0.4298], ["Sb", "4e", 0.2203, 0.2164, 0.1953], ["Sb", "4e", 0.3973, 0.6355, 0.575]], "relaxed_in": "r²SCAN+rVV10", "before_relaxation": {"source": "a guess, made by putting other elements into another crystal's structure, and relaxing or resizing it with learned potentials", "space_group": "P2_1/c", "cell": {"a": 6.972, "b": 5.98, "c": 9.285, "beta": 113.13}, "sites": [["Ag", "4e", 0.1386, 0.0057, 0.4255], ["Sb", "4e", 0.2254, 0.216, 0.1959], ["Sb", "4e", 0.3911, 0.6361, 0.5696]]}}, "values": {"formation_energy_eV_per_atom": 0.09, "energy_above_hull_meV_per_atom": 90, "cohesive_energy_eV_per_atom": 2.83, "band_gap_eV": 0.52, "gap_is_direct": false, "least_direct_gap_eV": 0.76, "density_g_per_cm3": 6.65, "volume_Å3_per_atom": 29.23, "magnetic_order": "none", "formation_energy_with_spin_orbit_eV_per_atom": 0.092, "band_gap_with_spin_orbit_eV": 0.52, "least_direct_gap_with_spin_orbit_eV": 0.74, "dimensions_of_bonding": 3, "is_polar": false, "nearest_neighbours_Å": {"Ag–Sb": 2.73}, "neighbours": {"Ag": "4 Sb at 2.73 to 2.89 Å and 1 Ag at 2.79 Å", "Sb1": "3 Ag (1 at 2.73, 1 at 2.86 and 1 at 2.89 Å) and 2 Sb at 2.82 and 2.85 Å", "Sb2": "1 Ag at 2.78 Å and 3 Sb (1 at 2.82, 1 at 2.83 and 1 at 2.85 Å)"}, "lowest_mixture_of_other_formulas": [{"formula": "Sb", "share_of_atoms": 0.667}, {"formula": "Ag", "share_of_atoms": 0.333}], "energy_above_that_mixture_meV_per_atom": 90}, "notes_on_the_results": {"notes": ["With a gap as narrow as this crystal's, r²SCAN+rVV10 can put the wrong valley lowest, as it does in Ge.", "Learned potentials relaxed some other structures of this formula and put them higher, and DFT didn't calculate them, so one may still be lower. The nearest is in space group Pa-3, and is estimated to lie about 55 meV per atom higher.", "The relaxed crystal is itself among the listed phases, one built by analogy with a form of AgP₂.", "No moments survive from a start with parallel spins.", "The band gap is indirect, from Γ to a point near k = (0.37, 0.43, 0.26). The least direct gap lies at a point near k = (0.03, 0.01, −0.22). Here k is in the reciprocal axes of the conventional cell."], "on_the_method": {"known_error": "On compounds with a large volume per atom in our tests, it missed measured formation enthalpies by 0.06 eV per atom and volumes by 1.7% on average. Its competing phases and elements may have used any of our builds. Put on one zero, their energies agreed within 0.13 meV per atom in nine of ten, but about one magnetic run in fifty ended in another state."}}, "run_times": {"relaxation_and_ground_state": ["The learned potential PET-MAD, first guess at the structure, which DFT may not use (12 atoms): 26 s on 4 vCPUs (AMD EPYC).", "r²SCAN+rVV10 single point, 2 runs (12 atoms): 13 s (36 k-points) and 19 s (24 k-points, spin-polarised) on 4 vCPUs (Intel Xeon).", "r²SCAN+rVV10 single point, 2 runs (12 atoms): 6 s (120 k-points) and 8 s (128 k-points) on 16 vCPUs (AMD EPYC).", "r²SCAN+rVV10 relaxation (12 atoms, 60 k-points, 6 steps): 8 s on 16 vCPUs (AMD EPYC).", "r²SCAN+rVV10 single point with band energies, 4 runs (12 atoms, 72 k-points): from 8 s (bands at 68 k-points) to 13 s (bands at 136 k-points) on 16 vCPUs (AMD EPYC), summing to 41 s.", "r²SCAN+rVV10+SOC single point with band energies (12 atoms, 36 k-points, bands at 15 k-points): 13 s on 16 vCPUs (AMD EPYC).", "Together these used 24 vCPU-minutes."]}}